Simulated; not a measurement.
{"formula": "Sc2O3", "space_group": "Ia-3", "property": "the gap in a hybrid made for molecules, with unscreened exchange at long range", "method": {"name": "a long-range corrected hybrid, starting from the crystal as relaxed in r²SCAN", "program": "dft", "settings": {"hybrid": "CAM-B3LYP"}, "run_in": "CAM-B3LYP", "as_run": ["The DFT code calculated the crystal as relaxed in r²SCAN, with no atom moved, in CAM-B3LYP, which has 19% exact exchange at short range and 65% at long range, with parameters fitted to molecules."], "in_general": "CAM-B3LYP (Yanai et al., 2004) and LC-ωPBE (Vydrov and Scuseria, 2006) lack a crystal's screening. Spin–orbit coupling and zero-point motion are left out. Allowing for those, in our tests CAM-B3LYP's gaps were 1 to 3 eV too wide in semiconductors and main-group oxides, and LC-ωPBE's 4 to 5, reaching 5 and 7 with partly filled d shells. CAM-B3LYP was within about 1 eV in alkali halides and alkaline-earth fluorides. The DFT code gives the levels and the moments. Our own scripts find the band edges, taking levels between the k-mesh's points from a like hybrid of shorter range."}, "notes": ["The DFT code calculated the crystal as relaxed in r²SCAN, with no atom moved, in CAM-B3LYP, which has 19% exact exchange at short range and 65% at long range, with parameters fitted to molecules."], "structure": {"cell": {"a": 9.836}, "sites": [["Sc", "8a", 0, 0, 0], ["Sc", "24d", 0.2859, 0, 0.25], ["O", "48e", 0.0955, 0.1415, 0.6311]], "relaxed_in": "r²SCAN", "starting_structure": "a measured one from the Crystallography Open Database"}, "values": {"band_gap_by_CAM-B3LYP_in_eV": 8.91}, "notes_on_the_results": {"notes": ["Band gap (CAM-B3LYP): 8.91 eV, direct, at Γ. r²SCAN's own gap is 4.44 eV, and direct."]}, "run_times": {"this_calculation": ["CAM-B3LYP single point (40 atoms, 3×3×3 k-mesh): 60 s on 16 vCPUs (AMD EPYC).", "The DFT code, double-range-separated hybrid single point with band energies (40 atoms, 3×3×3 k-mesh, bands at 3 k-points): 2.5 min on 16 vCPUs (AMD EPYC).", "Together these used 55 vCPU-minutes."]}}